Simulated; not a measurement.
{"formula": "InAlSb2", "space_group": "R3m", "property": "point defect", "of": {"defect": "O on Sb's site", "site": ["Sb", "3a", 0, 0, 0.6199]}, "method": {"name": "r²SCAN+rVV10 supercell at one k-point, searched from several starting structures in PBEsol, corrected for its size, and set against HSE06's band edges", "program": "VASP 6.6.1, with our DFT code for the band edges and the permittivity, and pydefect 0.10.1 for the correction", "known_error": "Twenty donors' levels were 0.15 eV from measured ones on average, but the seven deeper than 0.1 eV were 0.4 off and the worst 1.4; formation energies were 0.5 eV off for Schottky and Frenkel pairs, nearly all in halides, and a like calculation of neutral oxygen vacancies was 0.8 eV off."}, "notes": ["Charges from +1 to −3 were calculated, in a supercell of 48 atoms whose images lie 11.9 Å apart. There, at one mean-value k-point, away from Γ, VASP relaxed 20 defect structures with PBEsol, and then, with r²SCAN+rVV10, the best at each charge that the defect held. A relaxation stops, often at its first step in the second functional, once it is predicted to gain under 4 meV more in the first or 8 meV in the second, and that gain is counted. One that runs out of steps may have up to 50 meV left. The size correction (after Kumagai and Oba) uses a static permittivity of 13.6 to 13.7 by axis. Of two sites it is on the one that is lowest at a charge of +1, by 0.41 eV in PBEsol. Its other charges were started only there, and on another site its levels may differ.", "O₂ is taken as no richer than at 1000 K and 1 bar, and all else is at 0 K.", "The remaining notes are on the crystal's structure and ground state.", "Without spin–orbit coupling, a narrow gap in r²SCAN+rVV10 of a compound of Sb, Te, Hg or Tl can be too wide as well as too narrow.", "With spin–orbit coupling a gap in r²SCAN+rVV10 is usually too narrow, so it needn't be nearer the real one than the gap without."], "caution": "Some of these results are doubtful; see the notes after them.", "values": {"host_band_gap_eV": 1.16, "stable_charges": [1, -1], "transition_levels": [{"charges": "+1/-1", "above_valence_band_eV": 0.24, "below_conduction_band_eV": 0.92}], "formation_energy_with_fermi_level_at_valence_band_top_eV": {"+1": 3.35, "0": 3.74, "-1": 3.84, "-2": 5.06, "-3": 6.17}, "formation_energy_with_fermi_level_in_mid_gap_eV": 3.26, "growth_for_these_energies": {"favours_the_defect": "most", "chemical_potentials_from_elements_at_0_K_eV": {"O": -5.57, "Sb": -0.4}, "in_equilibrium_with": ["the phases into which the crystal would decompose, in its place", "elemental In", "solid AlSb from the Materials Project", "solid InSb from the Materials Project", "solid Al₂O₃ from the Materials Project"]}, "capture_of_a_carrier": {"charge_before": 1, "captures": "electron", "zero_phonon_line_eV": 0.77, "relaxation_energy_eV": 0.13, "mean_phonon_energy_meV": 25, "huang_rhys_factor": 5.2, "classical_barrier_to_nonradiative_capture_eV": 0.83, "emission_peak_if_radiative_eV": 0.65, "emission_width_at_300_K_eV": 0.2}}, "structure": {"cell": {"a": 4.48, "c": 21.959}, "sites": [["In", "3a", 0, 0, 0], ["Al", "3a", 0, 0, 0.4989], ["Sb", "3a", 0, 0, 0.1285], ["Sb", "3a", 0, 0, 0.6199]], "relaxed_in": "r²SCAN+rVV10", "starting_structure": "a calculated one from the Alexandria database"}, "ground_state": {"method": "r²SCAN+rVV10", "program": "our DFT code", "energy_above_hull_meV_per_atom": 15, "magnetic_order": "none"}, "notes_on_the_results": {"notes": ["Aligned by the mean electrostatic potential, HSE06's valence-band top lies 0.16 eV below r²SCAN+rVV10's, and its conduction-band bottom 0.07 eV above r²SCAN+rVV10's, whose gap is 0.93 eV with the supercell's settings. These values leave out spin–orbit coupling, which narrows the ground state's gap by 0.22 eV. Unless it is said below, a deep level stays put while those edges move, so its depth changes by that edge's shift.", "The level (+1/−1) takes more than one electron at once (negative U), and there the charge 0 lies 0.14 eV higher.", "At a charge of +1, it has 1 Al at 1.85 Å and 3 In at 2.45 Å, where Sb had 1 Al at 2.66 Å and 3 In at 2.78 Å. At a charge of −1, it has 1 Al at 1.76 Å and 2 In at 2.19 to 2.43 Å, where Sb had 1 Al at 2.66 Å and 3 In at 2.78 Å (of which 1 In is now 3.09 Å away), and lies 0.8 Å off the site, and one In atom has moved 1.0 Å towards the defect's site.", "At a charge of −3 it or the atoms near it can rearrange, but the best such structure that was found misses being stable by 0.01 eV where it comes nearest: it has 1 Al at 1.72 Å and 2 In at 2.32 Å, where Sb had 1 Al at 2.66 Å and 3 In at 2.78 Å (of which 1 In is now 3.17 Å away), and lies 1.1 Å off the site, and 3 In atoms have moved 0.8 to 1.0 Å towards the defect's site.", "These energies put the crystal 14 meV per atom above its competing phases of other formulas, which is within the functional's error, so it is taken as level with them, which narrows the chemical potentials' range or fixes them.", "At a charge of +1 the defect can capture an electron from the conduction-band bottom, which frees 0.77 eV. The atoms then move, by 3.6 amu^½ Å in mass-weighted distance, and give 0.13 eV to phonons, so the emission peaks at 0.65 eV. By the forces that set off that motion, the phonons' mean energy is 25 meV, and so the Huang–Rhys factor is 5.2. That makes the band 0.13 eV wide at half its height in the cold, and 0.20 eV at 300 K. The two states' parabolas cross 0.83 eV up, which is the classical barrier to capture without light. Any error in HSE06's gap passes into these energies. This capture is at the level (+1/0), 0.39 eV above the valence-band top and 0.77 eV below the conduction-band bottom. That isn't among the levels above, since the state at a charge of 0 misses being stable by 0.14 eV where it comes nearest. In that state, with one unpaired electron and 50% of the atoms' spin on three In, one O and one Sb, it has 1 Al at 1.84 Å and 3 In at 2.38 to 2.41 Å, where Sb had 1 Al at 2.66 Å and 3 In at 2.78 Å, and lies 0.3 Å off the site. Stiff modes rule the phonons' mean energy, so the Huang–Rhys factor is a lower bound. In our tests in GaN, this method's emission peaks were 0.15 to 0.9 eV too low.", "The size correction reaches 1.5 eV, so the energy at a charge of −3 is less sure. Only the nearest neighbours are listed, so longer bonds may be left out.", "The remaining notes are on the crystal's structure and ground state.", "The crystal lies 15 meV per atom above another structure of this formula, one from Alexandria in space group I-42d."]}, "run_times": {"this_property": ["Our DFT code, r²SCAN single point, 2 runs (4 atoms): 4 s (108 k-points) and 7 s (338 k-points) on 4 vCPUs (AMD EPYC).", "Our DFT code, r²SCAN single point with band energies, 3 runs (4 atoms, 196 k-points): from 6 s (bands at 3 k-points) to 10 s (bands at 98 k-points) on 4 vCPUs (AMD EPYC), summing to 25 s.", "Our DFT code, HSE06 single point (4 atoms, 108 k-points): 15 s on 16 vCPUs (AMD EPYC).", "Our DFT code, r²SCAN DFPT Γ-point phonons, permittivity and Born charges with their ground state (4 atoms, 196 k-points, 9×9×9 k-mesh for the density and further k-points of its own for the field's response): 57 s on 16 vCPUs (AMD EPYC).", "pydefect, finite-size charge corrections, 22 runs: 2 s each on 4 vCPUs (Intel Xeon), summing to 44 s.", "Its runs, timed or not, include those on the perfect crystal, and any on an element, but not those behind its hull of competing phases."]}}